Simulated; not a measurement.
{"formula": "BaZn(SeO4)2", "space_group": "R-3", "property": "phonon spectrum", "method": {"name": "harmonic phonons by finite displacements in r²SCAN", "program": "The DFT code for the forces and phonopy 4.13 for the interpolation, with our own scripts for the force constants and sums", "known_error": "In our tests of r²SCAN on insulators without moments, the highest optical frequency at Γ, without any longitudinal shift, was typically 1.3% from the measured one (91 crystals) and the entropy at 298 K 1.2% (62), with nine in ten within about 6 and 4%, but one soft polar mode was 30% too low."}, "notes": ["The force constants are from frozen waves at 4 distinct wavevectors, on a superlattice that is at least 10 Å across.", "The LO–TO splitting is from Born charges and ε∞ found by perturbation theory with r²SCAN.", "The optical frequencies at Γ are without the shift of the longitudinal modes.", "The sums over the modes are given whether or not the crystal survives to each temperature, and leave out anharmonicity and thermal expansion.", "An instability between the calculated wavevectors could be missed, as could a weak one to a uniform strain.", "The Debye temperature is that of a Debye spectrum with the same mean frequency, and can lie far from the usual one, which rests on the sound waves.", "The dispersion's lines are in the reciprocal axes of the conventional cell, and run from Γ up to the wave that doubles the primitive cell. A point with * is interpolated, which is least sure for the lowest branches, and can make a real mode imaginary. At ζ = 0 the longitudinal modes have their shift for that direction.", "Wavevectors q are in the reciprocal axes of the conventional cell.", "The remaining notes are on the crystal's structure and ground state.", "The gap in r²SCAN is typically 20 to 30% too narrow, by our tests."], "structure": {"cell": {"a": 5.031, "c": 22.607}, "sites": [["Ba", "3a", 0, 0, 0], ["Zn", "3b", 0, 0, 0.5], ["Se", "6c", 0, 0, 0.2415], ["O", "6c", 0, 0, 0.3146], ["O", "18f", 0.013, 0.3567, 0.8882]], "relaxed_in": "r²SCAN", "starting_structure": "a calculated one from the Alexandria database"}, "values": {"has_imaginary_modes": false, "highest_frequency_cm-1": 917, "optical_frequencies_at_gamma_cm-1": [86, 86, 93, 117, 117, 121, 121, 146, 174, 177, 177, 186, 186, 268, 280, 336, 336, 358, 358, 386, 428, 434, 434, 435, 435, 831, 839, 839, 840, 840, 853, 853, 888], "highest_longitudinal_frequency_at_gamma_cm-1": 911, "frequencies_at_zone_boundary_cm-1": {"q = (0, 1/2, 1)": [49, 66, 73, 87, 94, 104, 112, 128, 134, 146, 160, 167, 172, 187, 193, 198, 217, 255, 342, 345, 350, 366, 394, 405, 438, 445, 450, 462, 828, 835, 841, 845, 848, 862, 874, 917], "q = (0, 0, 3/2)": [53, 53, 57, 57, 64, 89, 113, 113, 144, 144, 150, 150, 153, 192, 193, 193, 270, 279, 347, 347, 351, 351, 425, 425, 429, 439, 443, 443, 837, 838, 838, 840, 853, 853, 888, 893], "q = (1/2, 0, 1/2)": [59, 69, 85, 88, 96, 108, 116, 129, 142, 150, 156, 161, 164, 172, 187, 208, 215, 258, 338, 340, 356, 363, 399, 406, 441, 442, 442, 472, 830, 834, 842, 847, 848, 862, 876, 913]}, "dispersion_cm-1": {"(ζ, 0, 0)": {"ζ = 0": [0, 0, 0, 86, 93, 93, 117, 117, 121, 128, 146, 174, 177, 186, 186, 220, 268, 280, 336, 342, 358, 358, 386, 428, 434, 434, 435, 476, 831, 839, 839, 840, 840, 853, 888, 911], "ζ = 3/4*": [42, 51, 68, 91, 95, 104, 113, 120, 138, 142, 150, 160, 169, 185, 189, 196, 245, 265, 340, 347, 354, 359, 392, 417, 433, 442, 443, 471, 831, 835, 841, 844, 855, 862, 868, 911], "ζ = 3/2": [49, 66, 73, 87, 94, 104, 112, 128, 134, 146, 160, 167, 172, 187, 193, 198, 217, 255, 342, 345, 350, 366, 394, 405, 438, 445, 450, 462, 828, 835, 841, 845, 848, 862, 874, 917]}, "(ζ, ζ, 0)": {"ζ = 0": [0, 0, 0, 86, 93, 93, 117, 117, 121, 128, 146, 174, 177, 186, 186, 220, 268, 280, 336, 342, 358, 358, 386, 428, 434, 434, 435, 476, 831, 839, 839, 840, 840, 853, 888, 911], "ζ = 1/3*": [53, 76, 76, 92, 99, 106, 113, 124, 142, 153, 156, 159, 162, 181, 185, 203, 234, 235, 341, 345, 354, 362, 400, 401, 441, 445, 446, 466, 832, 832, 842, 843, 861, 863, 867, 913], "ζ = 1/2": [49, 66, 73, 87, 94, 104, 112, 128, 134, 146, 160, 167, 172, 187, 193, 198, 217, 255, 342, 345, 350, 366, 394, 405, 438, 445, 450, 462, 828, 835, 841, 845, 848, 862, 874, 917]}, "(0, 0, ζ)": {"ζ = 0": [0, 0, 0, 86, 86, 117, 117, 121, 121, 122, 146, 177, 177, 186, 186, 190, 270, 280, 336, 336, 358, 358, 428, 434, 434, 435, 435, 440, 837, 839, 839, 840, 853, 853, 888, 893], "ζ = 3/4*": [28, 28, 37, 77, 77, 108, 113, 113, 131, 131, 151, 165, 165, 191, 191, 191, 270, 280, 340, 340, 356, 356, 428, 428, 429, 439, 440, 440, 837, 838, 838, 840, 853, 853, 888, 893], "ζ = 3/2": [53, 53, 57, 57, 64, 89, 113, 113, 144, 144, 150, 150, 153, 192, 193, 193, 270, 279, 347, 347, 351, 351, 425, 425, 429, 439, 443, 443, 837, 838, 838, 840, 853, 853, 888, 893]}}, "density_of_states": {"bin_width_cm-1": 50, "percent_of_modes": [1, 13, 14, 14, 4, 3, 6, 8, 11, 3, 0, 0, 0, 0, 0, 0, 12, 8, 3]}, "mean_frequency_cm-1": 372, "mean_frequency_by_element_cm-1": {"Ba": 81, "Zn": 163, "Se": 337, "O": 443}, "debye_temperature_of_the_mean_frequency_K": 713, "widest_gap_cm-1": 350, "branch_groups": [{"branches": 18, "range_cm-1": [0, 280], "kinetic_energy_percent": {"O": 47, "Se": 20, "Ba": 17, "Zn": 16}}, {"branches": 4, "range_cm-1": [336, 367], "kinetic_energy_percent": {"O": 97}}, {"branches": 6, "range_cm-1": [386, 476], "kinetic_energy_percent": {"O": 82, "Se": 17}}, {"branches": 8, "range_cm-1": [826, 917], "kinetic_energy_percent": {"O": 84, "Se": 16}}], "zero_point_energy_meV_per_atom": 69.1, "vibrational_free_energy_meV_per_atom": {"50 K": 69, "100 K": 66, "200 K": 54, "298 K": 35, "600 K": -61, "1000 K": -242}, "vibrational_entropy_J_per_K_mol_atoms": {"50 K": 2.3, "100 K": 7.2, "200 K": 15.8, "298 K": 22.7, "600 K": 37.3, "1000 K": 49.2}, "isochoric_heat_capacity_J_per_K_mol_atoms": {"50 K": 4.5, "100 K": 9.6, "200 K": 15.4, "298 K": 18.6, "600 K": 22.7, "1000 K": 24.1}, "isochoric_specific_heat_at_298_K_J_per_g_K": 0.457, "mean_on_site_force_constant_N_per_m": {"Ba": 65, "Zn": 124, "Se": 938, "O": 258}, "rms_displacement_along_one_axis_at_298_K_Å": {"Ba": 0.108, "Zn": 0.094, "Se": 0.083, "O": 0.11}, "rms_displacement_along_one_axis_at_0_K_Å": {"Ba": 0.041, "Zn": 0.044, "Se": 0.037, "O": 0.063}, "rms_displacement_by_axis_at_298_K_Å": {"Ba": {"c": 0.121, "perpendicular to c": 0.101}, "Zn": {"c": 0.1, "perpendicular to c": 0.091}, "Se": {"c": 0.092, "perpendicular to c": 0.078}, "O": {"c": 0.121, "perpendicular to c": 0.104}}}, "ground_state": {"method": "r²SCAN", "program": "dft", "energy_above_hull_meV_per_atom": 23, "magnetic_order": "none"}, "notes_on_the_results": {"notes": ["The zone's boundary is listed only where a wave doubles the cell. The softest mode there has 64% of its kinetic energy on Ba, 15% on Se and 13% on O, and moves the atoms mostly along c. Ba moves furthest."]}, "run_times": {"this_property": ["r²SCAN single point, 15 runs (12 atoms, 128 k-points): 15 to 28 s each on 4 vCPUs (AMD EPYC), summing to 5.1 min.", "r²SCAN single point, 45 runs (24 atoms, 64 k-points): 9 to 18 s each on 16 vCPUs (AMD EPYC), summing to 10 min.", "r²SCAN DFPT permittivity and Born charges with their ground state (12 atoms, 64 k-points, further k-points of its own for the field's response): 12 s on 16 vCPUs (AMD EPYC).", "phonopy, phonon spectrum and thermal properties from given force constants (12 atoms): 5 s on 4 vCPUs (AMD EPYC).", "phonopy, phonon density of states from given force constants (12 atoms): 3 s on 4 vCPUs (AMD EPYC).", "phonopy, phonon dispersion from given force constants (12 atoms): 2 s on 4 vCPUs (AMD EPYC).", "Together these used 3.1 vCPU-hours."]}}